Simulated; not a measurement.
{"formula": "LaNbO4", "space_group": "Cmc2_1", "property": "relaxed structure and formation energy", "method": {"name": "r²SCAN", "program": "dft", "known_error": "On oxides and halides in our tests, it missed measured formation enthalpies by 0.07 eV per atom and volumes by 1% on average. Its competing phases and elements may have used one too. Put on one zero, their energies agreed within 0.13 meV per atom in nine of ten, but about one magnetic run in fifty ended in another state."}, "notes": ["A learned potential took the relaxation's first steps, and DFT finished it. No distortion of lower symmetry was looked for, except any that an order of spins or orbitals brings, so the crystal may be unstable against one.", "The hull is built from a list of measured and predicted phases of these elements, in the same method. Most of those were relaxed by a learned potential and then loosely by DFT, which in a few left the potential's cell as it was.", "In our tests the cohesive energies of 22 transition metals missed by 0.4 eV per atom on average, and a compound carries its elements' errors in proportion.", "A label such as O1 counts that element's sites, in the structure's order.", "The formation energy is relative to double hcp La, bcc Nb and O₂ molecules.", "In a wide-gap oxide of Ti, V, Nb, Ta, Mo or W, the gap in r²SCAN is typically 0 to 15% below the measured edge of absorption, by our tests."], "structure": {"cell": {"a": 3.947, "b": 14.639, "c": 5.682}, "sites": [["La", "4a", 0, 0.1702, 0], ["Nb", "4a", 0, 0.4148, 0.0497], ["O", "4a", 0, 0.0861, 0.5923], ["O", "4a", 0, 0.2998, 0.2585], ["O", "4a", 0, 0.3377, 0.7868], ["O", "4a", 0, 0.4682, 0.4037]], "relaxed_in": "r²SCAN", "before_relaxation": {"source": "a calculated one from the Alexandria database", "space_group": "Cmc2_1", "cell": {"a": 3.979, "b": 15.001, "c": 5.714}, "sites": [["La", "4a", 0, 0.1759, 0], ["Nb", "4a", 0, 0.4155, 0.0528], ["O", "4a", 0, 0.0889, 0.6016], ["O", "4a", 0, 0.2993, 0.2663], ["O", "4a", 0, 0.3375, 0.7886], ["O", "4a", 0, 0.47, 0.406]]}}, "values": {"formation_energy_eV_per_atom": -3.391, "energy_above_hull_meV_per_atom": 33, "cohesive_energy_eV_per_atom": 7.01, "band_gap_eV": 3.43, "gap_is_direct": false, "least_direct_gap_eV": 3.6, "density_g_per_cm3": 5.98, "volume_Å3_per_atom": 13.68, "magnetic_order": "none", "dimensions_of_bonding": 3, "is_polar": true, "nearest_neighbours_Å": {"Nb–O": 1.87, "La–O": 2.4}, "neighbours": {"La": "9 O at 2.40 to 2.88 Å [1 more O at 3.58 Å]", "Nb": "6 O at 1.87 to 2.16 Å [NbO₆ octahedron, uneven bonds, angles 76 to 101°]", "O1": "2 Nb at 1.99 Å (166° apart) and 1 La at 2.62 Å", "O2": "1 Nb at 2.06 Å and 3 La (1 at 2.40 and 2 at 2.44 Å)", "O3": "1 Nb at 1.87 Å and 3 La (2 at 2.56 and 1 at 2.74 Å)", "O4": "2 Nb at 1.90 and 2.16 Å (137° apart) and 2 La at 2.88 Å"}, "shortest_distances_of_other_pairs_Å": {"La–Nb": 3.46, "Nb–Nb": 3.78, "La–La": 3.95}, "lowest_mixture_of_other_formulas": [{"formula": "LaNb3O9", "space_group": "P2_1/m", "share_of_atoms": 0.542, "formation_energy_eV_per_atom": -3.14, "structure_is_from": "Alexandria"}, {"formula": "La3NbO7", "space_group": "Pnma", "share_of_atoms": 0.458, "formation_energy_eV_per_atom": -3.578, "structure_is_from": "the Materials Project"}], "energy_above_that_mixture_meV_per_atom": -50}, "measured": ["Measured on LaNbO4 (monoclinic fergusonite, C2/c): band gap 4.35 eV (powder, UV-vis diffuse reflectance).", "Measured on LaNbO4 (monoclinic, C2/c): density 5.906 g/cm³ (powder, X-ray density, XRD unit cell).", "Measured on LaNbO4 (C2/c): optical gap 4.35 eV (from a fit that allows for excitons, at an unstated temperature, by diffuse reflectance, on a powder).", "Measured on LaNbO4 (C2/c): volume 13.85 Å³/atom (diffraction).", "Measured on LaNbO4 (C2/c): volume 13.95 Å³/atom (diffraction)."], "notes_on_the_results": {"notes": ["Through its 9 O, La shares faces with 2 La and 2 Nb, edges with 4 La and 1 Nb, and corners with 4 Nb. Through its 6 O, Nb shares faces with 2 La, an edge with 1 La, and corners with 4 La and 4 Nb (Nb–O–Nb 137 to 166°).", "The crystal lies 33 meV per atom above another structure of this formula, a measured one (COD 1525401) in space group C2/c. That structure has a formation energy of −3.424 eV per atom and 13.9 Å³ per atom, and is listed with 12 atoms in its primitive cell. On its own mesh of k-points, that structure's gap is 4.2 eV in r²SCAN.", "No moments survive from a start with parallel spins.", "The band gap is indirect, from a point near k = (0.5, 0.53, 0.3) to a point near k = (0, 1, 0.44). The least direct gap lies at Γ. Here k is in the reciprocal axes of the conventional cell."]}, "run_times": {"relaxation_and_ground_state": ["The learned potential PET-MAD, first guess at the structure, which DFT may not use (12 atoms): 9 s on 4 vCPUs (Intel Xeon).", "r²SCAN single point, 2 runs (12 atoms): 20 s (60 k-points, spin-polarised) and 21 s (240 k-points) on 4 vCPUs (AMD EPYC).", "r²SCAN relaxation (12 atoms, 60 k-points, 6 steps): 17 s on 4 vCPUs (AMD EPYC).", "r²SCAN single point with band energies, 3 runs (12 atoms, 60 k-points): from 16 s (bands at 29 k-points) to 26 s (bands at 104 k-points) on 4 vCPUs (AMD EPYC), summing to 59 s.", "Together these used 8.4 vCPU-minutes."]}}